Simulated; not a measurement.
{"formula": "CaHI", "space_group": "P4/nmm", "property": "Seebeck coefficient against doping and temperature", "of": {"carriers": "holes"}, "method": {"name": "Boltzmann equation at a constant relaxation time, on HSE06's bands with spin–orbit coupling, as our own script fitted them to its levels and r²SCAN's", "program": "The DFT code and BoltzTraP2 26.3.1", "known_error": "In our only tests with gaps over 1 eV in r²SCAN, on three oxides and TiCoSb, whose gaps reach 2.2 eV, it fell short of all 14 measured coefficients, typically by a third. Our checks add no k-points between the lines that a note describes, so a value can occasionally be off by several times what they show, above all where many bands cross near an edge, as in a supercell."}, "notes": ["Each mass is that of one parabolic band with as many holes and the same conductivity or Seebeck coefficient.", "The values without an axis are for grains of all orientations side by side.", "While one sign of carrier conducts, the coefficient depends on how the relaxation time changes with energy, and not on its length. The second set of values has scattering in proportion to the density of states, which in doped crystals missed measurements by more, nearly always falling short, and sometimes had the wrong sign.", "Doping only moves the Fermi level in the static crystal's bands, which is crude at 10²¹ per cm³. Phonon drag and polarons are left out, and whether the crystal can be so doped or so heated isn't calculated.", "The remaining notes are on the crystal's structure and ground state.", "The gap in r²SCAN+rVV10 is typically 20 to 30% too narrow, by our tests.", "With spin–orbit coupling a gap in r²SCAN+rVV10 is usually too narrow, so it needn't be nearer the real one than the gap without."], "caution": "Some of these results are doubtful; see the notes after them.", "values": {"net_doping_per_cm3": [1e+18, 1e+19, 1e+20, 1e+21], "seebeck_coefficient_microvolt_per_K": {"300 K": [481, 287, 121, 41], "600 K": [588, 391, 206, 90], "900 K": [664, 466, 276, 135]}, "seebeck_coefficient_with_scattering_by_density_of_states_microvolt_per_K": {"300 K": [420, 226, 68, -8], "600 K": [514, 317, 133, 8], "900 K": [575, 377, 186, 38]}, "seebeck_coefficient_by_axis_microvolt_per_K": {"a": {"300 K": [486, 293, 133, 67], "600 K": [619, 423, 243, 135], "900 K": [719, 522, 333, 185]}, "c": {"300 K": [479, 285, 117, 18], "600 K": [574, 376, 189, 46], "900 K": [629, 432, 238, 74]}}, "conductivity_over_relaxation_time_1e18_per_ohm_m_s": {"300 K": [0.039, 0.38, 3.4, 20], "600 K": [0.031, 0.31, 2.9, 19], "900 K": [0.025, 0.25, 2.4, 18]}, "conductivity_over_relaxation_time_by_axis_1e18_per_ohm_m_s": {"a": {"300 K": [0.016, 0.16, 1.4, 14], "600 K": [0.015, 0.14, 1.4, 14], "900 K": [0.014, 0.14, 1.4, 15]}, "c": {"300 K": [0.085, 0.83, 7.3, 33], "600 K": [0.064, 0.64, 5.8, 29], "900 K": [0.047, 0.46, 4.3, 25]}}, "fermi_level_below_the_valence_band_top_eV": {"300 K": [-0.08, -0.02, 0.07, 0.27], "600 K": [-0.22, -0.1, 0.03, 0.25], "900 K": [-0.4, -0.22, -0.03, 0.21]}, "conductivity_mass_in_electron_masses": {"300 K": [0.73, 0.74, 0.83, 1.4], "600 K": [0.9, 0.91, 0.98, 1.5], "900 K": [1.1, 1.1, 1.2, 1.6]}, "seebeck_mass_in_electron_masses": {"300 K": [0.91, 0.92, 0.98, 1.4], "600 K": [1.0, 1.0, 1.1, 1.6], "900 K": [1.2, 1.2, 1.3, 1.8]}, "highest_power_factor_over_relaxation_time_1e10_W_per_m_K2_s": {"300 K": 5.0, "600 K": 16, "900 K": 33}, "doping_at_that_power_factor_per_cm3": {"300 K": 8e+19, "600 K": 1e+21, "900 K": 1e+21}, "seebeck_coefficient_at_that_power_factor_microvolt_per_K": {"300 K": 137, "600 K": 90, "900 K": 135}, "with_a_coefficient_of_at_least_100_microvolt_per_K": {"highest_power_factor_over_relaxation_time_1e10_W_per_m_K2_s": {"600 K": 15}, "doping_at_that_power_factor_per_cm3": {"600 K": 7e+20}, "seebeck_coefficient_at_that_power_factor_microvolt_per_K": {"600 K": 100}}, "gap_of_these_bands_eV": 3.9}, "structure": {"origin_choice": 2, "cell": {"a": 4.002, "c": 8.773}, "sites": [["Ca", "2c", 0.25, 0.25, 0.1382], ["H", "2a", 0.75, 0.25, 0], ["I", "2c", 0.25, 0.25, 0.6826]], "relaxed_in": "r²SCAN+rVV10", "starting_structure": "a measured one from the Crystallography Open Database"}, "ground_state": {"method": "r²SCAN+rVV10", "program": "dft", "energy_above_hull_meV_per_atom": 0, "magnetic_order": "none"}, "notes_on_the_results": {"notes": ["The bands are r²SCAN's, corrected by a fit to HSE06's own levels at 44 k-points. Near the edges the fit misses a point that is left out of it by about 1 meV, on average.", "The bands have a gap of 3.90 eV, against a gap of 3.47 eV in r²SCAN with spin–orbit coupling.", "Within 0.3 eV of their top, the valence bands have maxima at Z (one valley). Valleys with a barrier of under 15 meV between them count as one. Where two bands cross, the interpolation can make the crossing look like a valley.", "The sums count the calculated bands' states within 1.2 eV of the band edges, with BoltzTraP2's limit on the Fermi function's argument (fd._FD_XMAX) set to 60. For the second set, our script finds the mean squared velocity at each energy in bins of 0.005 meV, on up to eight randomly shifted k-meshes.", "BoltzTraP2 interpolated the bands from 414 k-points that symmetry leaves distinct, and misses further points near the edges by about 1 meV. The crystal's lattice planes lie up to 8.8 Å apart, so each k-point near a band edge was put on a line of 12 across the zone, at right angles to those planes. As a check, the sums were repeated with lines of half as many, and with a Fourier series that is smoother from one line to the next, each time with other random shifts. That changes the given tables of Seebeck coefficients and conductivities by 2% or less, with a coefficient's size taken as at least 86 μV/K and at most 500.", "The highest power factor is sought among the dopings of 10¹⁷ to 10²¹ per cm³ that give the coefficient the carriers' own sign, and leave the Fermi level within 0.5 eV of the gap. At 600 and 900 K it is still rising at one of those limits. At 600 K its coefficient is under 100 μV/K in size, so the carriers' own conduction of heat would leave a poor thermoelectric.", "The remaining notes are on the crystal's structure and ground state.", "Its volume ends 5% smaller than in the measured structure from which it began. The calculation leaves out thermal and zero-point expansion."]}, "run_times": {"this_property": ["r²SCAN single point, 2 runs (6 atoms): 5 s (64 k-points) and 7 s (294 k-points) on 4 vCPUs (AMD EPYC).", "r²SCAN single point with band energies, 2 runs (6 atoms, 64 k-points): 5 s (bands at 13 k-points) and 9 s (bands at 65 k-points) on 4 vCPUs (AMD EPYC).", "r²SCAN+SOC single point with band energies, 2 runs (6 atoms, 64 k-points): 10 s (bands at 40 k-points) and 25 s (bands at 116 k-points) on 16 vCPUs (Intel Xeon).", "r²SCAN+SOC single point with band energies, 3 runs (6 atoms, 64 k-points): from 10 s (bands at 3 k-points) to 24 s (bands at 36 k-points) on 4 vCPUs (Intel Xeon), summing to 51 s.", "Gaussian-process model of a hybrid's correction to the bands, 3 runs: 1 to 2 s each on 4 vCPUs (AMD EPYC), summing to 5 s.", "HSE06+SOC single point with band energies, 2 runs (6 atoms, 75 k-points, light settings): 70 s (bands at 14 k-points) and 89 s (bands at 18 k-points) on 16 vCPUs (Intel Xeon).", "r²SCAN+SOC single point with band energies, 2 runs (6 atoms, 64 k-points, bands at 139 k-points): 27 to 28 s each on 16 vCPUs (Intel Xeon).", "BoltzTraP2, band interpolation and Boltzmann transport, 3 runs (6 atoms, 6 bands): from 10 s (414 irreducible k-points) to 12 s (285 irreducible k-points) on 4 vCPUs (AMD EPYC), summing to 33 s.", "BoltzTraP2, band interpolation and search for valleys (6 atoms, 6 bands, 142 irreducible k-points): 2 s on 4 vCPUs (AMD EPYC).", "Together these used 74 vCPU-minutes."]}}